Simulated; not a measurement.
{"formula": "PrCoC2", "space_group": "Cc", "property": "magnetic ground state among collinear orders", "method": {"name": "r²SCAN", "program": "our DFT code", "known_error": "On metals of V to Ni other than oxides and halides in our tests, it told rightly whether a magnet has a net moment or is an antiferromagnet in 82 of 96, made strong magnets' net moments 14% too large on average, and gave moments to 13 of 22 that have no magnetic order. Its competing phases and elements may have used one too. Put on one zero, their energies agreed within 0.13 meV per atom in nine of ten, but about one magnetic run in fifty ended in another state."}, "notes": ["The moments are spins alone, and a site's is that within a sphere whose radius is about 0.4 of its atom's shortest bond.", "Pr is calculated as trivalent, with its 4f electrons held in the core, so their moment and levels are left out. Its PAW file is pslibrary's, regenerated with an added f projector that was set by agreement with VASP."], "caution": "Some of these results are doubtful; see the notes after them.", "values": {"magnetic_order_without_4f_moments": "antiferromagnetic", "kind_of_order_is_decided_in_this_method": false, "net_moment_without_4f_moments_μB_per_formula_unit": 0.0, "site_moments_without_4f_moments_μB": {"Co": [0.27, -0.27]}, "list_of_orders": [{"order": "the ground state's order (spins opposed in all of the other Co–Co pairs at 3.82 Å)", "energy_meV_per_magnetic_atom": -1.4}, {"order": "no moments", "energy_meV_per_magnetic_atom": 0}]}, "structure": {"cell": {"a": 5.398, "b": 5.404, "c": 7.384, "beta": 102.09}, "sites": [["Pr", "4a", 0, 0.0743, 0], ["Co", "4a", 0.057, 0.4288, 0.6947], ["C", "4a", 0.3304, 0.1794, 0.7729], ["C", "4a", 0.4828, 0.076, 0.9261]], "relaxed_in": "r²SCAN", "starting_structure": "a calculated one from the Materials Project"}, "ground_state": {"method": "r²SCAN", "program": "our DFT code", "energy_above_hull_meV_per_atom": 0}, "notes_on_the_results": {"notes": ["By their coarse meshes of k-points, the list's energies can be several meV off.", "The magnetic order is undecided, since the lowest states are too close to rank with confidence. The values are for one of them. Spins are parallel out to 3.77 Å, and opposed in all of the Co–Co pairs at 3.82 Å and in all at 4.53 Å. The spins form alternating (100) layers, 2.6 Å apart. Only some starts reach its moments, and DFT often gives such a metal moments that the real one lacks, so this one's may not be real.", "This is the lowest state found from ten collinear starts. The list's distances and energies, per Co, are from rougher runs with fewer k-points, on the structure relaxed from parallel spins. With the two compared states relaxed and with the full k-points, this state lies 1.9 meV per Co below the state without moments."]}}